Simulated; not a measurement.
{"material": "amorphous SiO₂/largely crystalline HfO₂ with an oxide layer of 50% Mg and 50% Ti", "family": "dipole layers between amorphous silica and largely crystalline hafnia", "design": {"dopant": "Mg", "codopant": "Ti", "share": 50}, "added_cations_1e14_per_cm2": {"Mg": 3.63, "Ti": 3.63}, "method": "Learned potentials made this structure. NEP89 quenched the two films, and PET-MAD relaxed them, and then, with every mass set to 25 u, melted the middle of the stack at 5000 K, held it at 3200 K for 4.5 ps, cooled it to 1400 K in 9 ps and then to 100 K, and relaxed it. r²SCAN at 500 eV (PAW, Γ point, dipole correction) then relaxed it for up to 12 steps, towards 0.12 eV/Å. Atoms tagged 0 stayed where the potentials put them, and those tagged 2 moved as one body. The undoped stacks' and crystalline oxides' values were calculated beforehand in the DFT code, with the same PAW files. A threshold shift is the vacuum step of a blank, which is the same stack with a layer of HfO₂, less this stack's.", "check_against_measurements": "This method missed its check: for six elements, differences between mean shifts were 0.32 V off, where 0.25 was allowed and predicting no change gives 0.44. That supports a large change's direction, and not its size. The other quantities are unchecked. Measured with Ti alone, in other stacks: about +0.25 V for 1 nm of its oxide (Maeng et al., Applied Physics Letters 96, 082905, 2010).", "limits": "There is no silicon channel, gate metal or fixed charge, and the layer was put at the interface by hand. The potentials have no explicit long-range electrostatics. PET-MAD's energies favour large dipoles more than r²SCAN's do, so it probably exaggerates differences between layers. The slab's free faces can set its gap. The melt's height is fixed by an assumed volume for each oxide, which the added thickness mostly repeats.", "note": "This is one small glass. Its step scatters from glass to glass by 0.6 to 1.2 V, depending on the layer, so only the mean of many is a prediction. A state's shares are as the DFT code divides it among the atoms, and another division would give other shares.", "zero_of_the_shifts": "The blank only adds HfO₂ to HfO₂, which should shift nothing, yet its vacuum step lies 0.26 ± 0.05 V from that of the stack with no layer, for an unknown cause. So the zero of these shifts is unsure by about that much, and those from the blank were mostly more negative than the measured ones. This layer's mean shift is negative from the blank and positive from the stack with no layer, so the calculation doesn't show which way it moves a threshold.", "threshold_shift_of_all_cells_V": {"mean": -0.203, "standard_error": 0.084, "cells": 128, "mean_from_the_stack_with_no_layer": 0.062}, "r2SCAN": {"vacuum_step_hafnia_less_silica_eV": -2.086, "slab_gap_eV": 2.588, "highest_filled_state_shares": {"Si": 0.03, "O": 0.95, "Hf": 0.0, "Mg": 0.01, "Ti": 0.0}, "lowest_empty_state_shares": {"Si": 0.0, "O": 0.22, "Hf": 0.06, "Mg": 0.01, "Ti": 0.72}, "threshold_shift_V": 1.235, "largest_force_left_eV_per_angstrom": 0.101, "dopants": {"Mg": {"effective_coordination_number": 4.43, "oxygen_bond_angstrom": 2.034, "share_of_its_oxygens_on_Si": 0.38, "share_of_its_oxygens_on_Hf": 0.62}, "Ti": {"effective_coordination_number": 4.77, "oxygen_bond_angstrom": 1.905, "share_of_its_oxygens_on_Si": 0.11, "share_of_its_oxygens_on_Hf": 0.83}}, "Si_O_Si_bridges": 44, "oxygens_on_one_Si": 8, "O_O_bonds": 0}, "structure_from_the_learned_potentials": {"cell_angstrom": [10.5, 10.5, 29.0], "elements": "Si O Si O O O O O O Si O O O O Si Si O Si O Si O O O O Si O Si Si O O Si O O Si Si Si O O O Si O Si O O O Si Si Si Si O O O O O O O O O O O Si Si O O Si O O Si O O O O O O O Hf Hf O O Hf O O O Hf O O Hf O Hf O O Hf O Hf O O Hf Hf O O Hf O O Hf O O O O Hf Hf Hf O O O O O Hf O Hf O O O O O O O O Hf Hf O O O Hf Hf Hf O O O O O O Hf Hf O O O O O O Mg Mg O O O O O Ti Ti Ti O Mg Ti O Mg", "tags": "00010100001101010001111001111001111101100101001000011001000111011110001111212111112121212121211111221211212122221112212222211211122122121222122211111111111111111111", "positions_angstrom": [[9.522, 5.212, 6.674], [1.116, 10.161, 7.885], [8.882, 2.516, 6.668], [1.429, 7.986, 10.054], [2.77, 6.05, 5.842], [9.337, 3.429, 14.982], [8.828, 3.955, 5.891], [6.67, 3.954, 9.24], [2.35, 8.626, 5.96], [1.227, 9.735, 6.295], [1.264, 4.634, 15.605], [9.611, 6.914, 10.558], [7.623, 1.512, 6.401], [4.112, 8.124, 10.388], [9.323, 7.994, 6.614], [3.476, 4.475, 9.387], [2.025, 3.406, 5.58], [4.542, 7.228, 9.125], [2.175, 1.933, 7.63], [1.976, 0.344, 11.836], [8.156, 2.601, 12.796], [0.106, 1.3, 9.25], [2.845, 1.522, 12.587], [5.944, 7.46, 8.306], [6.15, 8.318, 6.926], [2.61, 9.341, 12.065], [7.392, 10.153, 14.143], [10.34, 8.046, 9.676], [2.364, 0.63, 10.204], [8.635, 5.38, 8.042], [1.447, 2.0, 6.173], [8.459, 1.223, 10.614], [6.118, 2.158, 11.16], [7.454, 1.508, 11.796], [9.474, 5.564, 11.405], [1.958, 5.138, 11.913], [1.71, 0.561, 5.452], [4.228, 3.091, 9.685], [4.931, 3.448, 19.473], [3.375, 7.465, 6.41], [9.518, 6.581, 5.832], [8.248, 2.365, 14.415], [7.717, 8.217, 6.506], [4.503, 5.696, 9.636], [3.365, 7.484, 8.036], [2.111, 4.739, 6.556], [2.564, 2.632, 13.725], [8.258, 4.146, 9.017], [6.875, 0.624, 7.567], [3.033, 4.495, 7.851], [9.944, 7.774, 8.12], [7.084, 0.177, 12.634], [9.829, 9.736, 16.3], [5.924, 9.937, 7.019], [8.842, 2.826, 8.266], [0.546, 0.342, 12.528], [4.935, 7.755, 5.955], [0.576, 4.932, 7.054], [10.242, 9.147, 5.926], [2.581, 6.64, 12.018], [9.277, 0.392, 9.519], [5.769, 2.667, 9.666], [5.98, 1.523, 8.559], [9.753, 9.47, 10.11], [2.654, 8.028, 11.143], [8.985, 4.364, 10.433], [0.284, 7.42, 15.513], [1.67, 0.915, 8.783], [10.326, 1.927, 6.296], [8.086, 10.448, 8.412], [2.234, 4.577, 10.41], [2.54, 4.116, 13.04], [1.909, 10.199, 15.682], [10.14, 4.389, 17.532], [1.458, 4.721, 23.543], [10.092, 2.681, 19.382], [8.464, 6.166, 22.013], [6.945, 0.921, 17.84], [8.382, 6.408, 19.852], [8.352, 5.228, 18.142], [5.095, 8.092, 16.139], [1.942, 1.125, 19.733], [6.707, 2.33, 21.537], [10.012, 7.826, 19.532], [1.452, 2.277, 23.48], [5.08, 1.019, 19.968], [3.207, 3.573, 23.12], [1.256, 6.616, 19.926], [6.708, 3.58, 23.124], [1.158, 3.804, 19.914], [4.962, 9.971, 23.54], [3.549, 10.425, 19.241], [10.205, 7.573, 21.522], [2.996, 6.97, 19.166], [8.366, 9.04, 19.684], [2.043, 6.921, 17.272], [7.872, 5.001, 14.289], [5.745, 9.916, 16.894], [6.712, 10.3, 21.726], [8.464, 9.978, 23.538], [8.844, 10.442, 18.025], [3.212, 5.044, 21.728], [6.574, 6.428, 17.959], [6.717, 7.919, 19.39], [10.208, 10.299, 21.716], [5.175, 9.045, 18.94], [3.206, 2.323, 21.532], [5.985, 5.614, 14.38], [4.962, 0.914, 22.018], [10.211, 8.827, 23.106], [1.459, 0.911, 22.005], [10.2, 2.327, 21.526], [7.901, 8.683, 14.334], [1.275, 2.143, 14.716], [4.819, 5.215, 16.586], [8.46, 2.285, 23.489], [4.962, 6.162, 22.016], [2.554, 8.851, 18.574], [3.213, 8.825, 23.11], [6.722, 7.578, 21.531], [3.215, 7.571, 21.527], [3.213, 10.296, 21.719], [4.956, 4.723, 23.548], [8.023, 6.105, 15.931], [3.26, 5.014, 18.59], [1.461, 7.53, 23.475], [4.077, 0.541, 17.434], [1.132, 8.907, 16.846], [6.723, 2.312, 19.313], [8.471, 7.534, 23.488], [6.71, 5.051, 21.734], [6.152, 0.076, 15.098], [8.459, 0.918, 22.011], [1.46, 6.157, 22.009], [2.804, 3.09, 19.343], [4.954, 2.28, 23.493], [3.748, 2.6, 14.832], [4.966, 7.531, 23.486], [8.461, 4.728, 23.544], [10.21, 5.044, 21.724], [4.978, 6.41, 19.834], [6.716, 8.828, 23.116], [10.207, 3.574, 23.116], [1.462, 9.971, 23.53], [6.738, 3.9, 17.891], [8.604, 0.805, 14.643], [8.462, 3.743, 19.571], [8.584, 1.195, 19.841], [2.015, 2.666, 17.411], [2.882, 1.343, 16.114], [0.29, 0.27, 14.465], [6.898, 3.162, 14.872], [0.366, 5.162, 12.117], [8.432, 5.754, 12.614], [0.136, 9.478, 18.633], [9.741, 6.904, 17.764], [0.55, 3.138, 16.286], [5.956, 6.569, 16.03], [0.649, 6.028, 16.599], [9.918, 1.736, 17.582], [8.831, 8.037, 15.89], [5.174, 4.975, 18.438], [7.474, 8.887, 17.354], [5.099, 3.892, 15.098]]}, "structure_after_r2SCAN": {"cell_angstrom": [10.5, 10.5, 29.0], "elements": "Si O Si O O O O O O Si O O O O Si Si O Si O Si O O O O Si O Si Si O O Si O O Si Si Si O O O Si O Si O O O Si Si Si Si O O O O O O O O O O O Si Si O O Si O O Si O O O O O O O Hf Hf O O Hf O O O Hf O O Hf O Hf O O Hf O Hf O O Hf Hf O O Hf O O Hf O O O O Hf Hf Hf O O O O O Hf O Hf O O O O O O O O Hf Hf O O O Hf Hf Hf O O O O O O Hf Hf O O O O O O Mg Mg O O O O O Ti Ti Ti O Mg Ti O Mg", "tags": "00010100001101010001111001111001111101100101001000011001000111011110001111212111112121212121211111221211212122221112212222211211122122121222122211111111111111111111", "positions_angstrom": [[9.522, 5.212, 6.674], [1.116, 10.161, 7.885], [8.882, 2.516, 6.668], [1.448, 8.085, 10.021], [2.77, 6.05, 5.842], [9.358, 3.613, 14.943], [8.828, 3.955, 5.891], [6.67, 3.954, 9.24], [2.35, 8.626, 5.96], [1.227, 9.735, 6.295], [1.327, 4.969, 15.459], [9.693, 6.901, 10.529], [7.623, 1.512, 6.401], [4.121, 8.154, 10.374], [9.323, 7.994, 6.614], [3.482, 4.492, 9.378], [2.025, 3.406, 5.58], [4.542, 7.228, 9.125], [2.175, 1.933, 7.63], [2.042, 0.446, 11.844], [8.182, 2.633, 12.761], [0.106, 1.29, 9.253], [2.942, 1.603, 12.61], [5.944, 7.46, 8.306], [6.15, 8.318, 6.926], [2.632, 9.424, 12.049], [7.297, 10.36, 14.218], [10.356, 8.075, 9.661], [2.388, 0.705, 10.206], [8.635, 5.38, 8.042], [1.447, 2.0, 6.173], [8.459, 1.236, 10.608], [6.119, 2.168, 11.159], [7.464, 1.539, 11.789], [9.505, 5.568, 11.379], [1.962, 5.224, 11.856], [1.71, 0.561, 5.452], [4.225, 3.108, 9.7], [5.156, 3.888, 19.408], [3.375, 7.465, 6.41], [9.518, 6.581, 5.832], [8.225, 2.578, 14.383], [7.717, 8.217, 6.506], [4.516, 5.704, 9.645], [3.365, 7.484, 8.036], [2.111, 4.739, 6.556], [2.691, 2.795, 13.669], [8.258, 4.146, 9.017], [6.875, 0.624, 7.567], [3.033, 4.495, 7.851], [9.944, 7.774, 8.12], [7.108, 0.217, 12.652], [10.017, 10.084, 16.205], [5.924, 9.937, 7.019], [8.842, 2.826, 8.266], [0.615, 0.497, 12.544], [4.935, 7.755, 5.955], [0.576, 4.932, 7.054], [10.242, 9.147, 5.926], [2.541, 6.735, 11.994], [9.27, 0.393, 9.519], [5.766, 2.671, 9.664], [5.98, 1.523, 8.559], [9.727, 9.471, 10.129], [2.66, 8.115, 11.117], [8.975, 4.368, 10.439], [0.451, 7.763, 15.419], [1.67, 0.915, 8.783], [10.326, 1.927, 6.296], [8.086, 10.448, 8.412], [2.214, 4.657, 10.359], [2.657, 4.245, 12.945], [2.132, 10.528, 15.632], [10.331, 4.757, 17.468], [1.686, 5.231, 23.474], [10.33, 3.128, 19.294], [8.691, 6.676, 21.944], [7.134, 1.334, 17.783], [8.601, 6.869, 19.79], [8.565, 5.64, 18.084], [5.198, 8.462, 16.274], [2.113, 1.572, 19.702], [6.934, 2.84, 21.468], [10.234, 8.248, 19.454], [1.679, 2.788, 23.412], [5.265, 1.484, 19.902], [3.434, 4.083, 23.05], [1.504, 7.105, 19.852], [6.936, 4.09, 23.055], [1.396, 4.257, 19.823], [5.189, 10.482, 23.471], [3.722, 10.828, 19.274], [10.433, 8.083, 21.453], [3.228, 7.404, 19.033], [8.605, 9.488, 19.628], [2.243, 7.283, 17.174], [7.986, 5.26, 14.325], [5.86, 10.326, 16.942], [6.939, 10.81, 21.658], [8.692, 10.488, 23.469], [9.034, 10.852, 17.965], [3.439, 5.554, 21.659], [6.796, 6.843, 17.899], [6.947, 8.358, 19.316], [10.435, 10.809, 21.647], [5.351, 9.478, 18.988], [3.434, 2.833, 21.463], [6.144, 6.022, 14.346], [5.189, 1.425, 21.949], [10.439, 9.337, 23.037], [1.686, 1.422, 21.936], [10.428, 2.837, 21.457], [7.71, 8.868, 14.562], [1.387, 2.41, 14.685], [5.053, 5.618, 16.527], [8.687, 2.795, 23.42], [5.189, 6.672, 21.947], [2.778, 9.28, 18.448], [3.44, 9.335, 23.041], [6.949, 8.088, 21.462], [3.442, 8.082, 21.458], [3.441, 10.806, 21.65], [5.183, 5.234, 23.479], [8.241, 6.402, 15.921], [3.485, 5.431, 18.522], [1.688, 8.04, 23.406], [4.232, 0.99, 17.48], [1.343, 9.248, 16.772], [6.939, 2.752, 19.238], [8.698, 8.044, 23.419], [6.938, 5.561, 21.665], [6.026, 0.381, 15.08], [8.687, 1.429, 21.942], [1.688, 6.668, 21.94], [3.032, 3.515, 19.261], [5.182, 2.79, 23.424], [3.88, 2.887, 14.769], [5.194, 8.041, 23.417], [8.688, 5.238, 23.476], [10.438, 5.555, 21.655], [5.194, 6.853, 19.758], [6.944, 9.338, 23.047], [10.434, 4.084, 23.046], [1.69, 10.482, 23.461], [6.971, 4.307, 17.83], [8.478, 1.014, 14.739], [8.695, 4.184, 19.526], [8.811, 1.646, 19.763], [2.168, 3.069, 17.34], [3.057, 1.684, 16.105], [0.4, 0.54, 14.468], [6.911, 3.483, 14.773], [0.381, 5.145, 12.114], [8.477, 5.851, 12.581], [0.349, 9.884, 18.534], [9.954, 7.306, 17.689], [0.682, 3.449, 16.216], [6.166, 7.028, 15.959], [0.836, 6.378, 16.488], [10.114, 2.133, 17.5], [9.018, 8.364, 15.897], [5.4, 5.405, 18.365], [7.626, 9.304, 17.368], [5.133, 4.33, 14.975]]}, "run_times": ["melt and quench of 2 cells with the learned potential PET-MAD, 64 runs (164 atoms): 3,174 to 5,339 s each on 4 vCPUs (AMD EPYC, Intel Xeon).", "r²SCAN relaxation, 128 runs (164 atoms): 105 to 850 s each on 16 vCPUs (AMD EPYC, Intel Xeon).", "HSE06 single point, 4 runs (164 atoms): 424 to 1,184 s each on 16 vCPUs (AMD EPYC, Intel Xeon)."]}